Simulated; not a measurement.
{"formula": "BaAu2P4", "space_group": "Fddd", "property": "Seebeck coefficient against doping and temperature", "of": {"carriers": "holes"}, "method": {"name": "Boltzmann equation at a constant relaxation time, on r²SCAN's bands with spin–orbit coupling", "program": "The DFT code and BoltzTraP2 26.3.1", "known_error": "In our tests on 18 doped crystals with gaps under 1 eV in r²SCAN, it missed 76 measured coefficients by 24 μV/K in the median, and nine in ten by under 100. Our checks add no k-points between the lines that a note describes, so a value can occasionally be off by several times what they show, above all where many bands cross near an edge, as in a supercell."}, "notes": ["The undoped values hang on the gap, and the coefficient above all on the assumption that electrons and holes have the same relaxation time. At 300 K they hold only for a perfect crystal, since a real one's defects can outnumber so few carriers.", "Each mass is that of one parabolic band with as many holes and the same conductivity or Seebeck coefficient. Those are of the holes alone, and count the undoped crystal's own among them.", "While one sign of carrier conducts, the coefficient depends on how the relaxation time changes with energy, and not on its length. The second set of values has scattering in proportion to the density of states, which in doped crystals missed measurements by more, nearly always falling short, and sometimes had the wrong sign.", "The highest power factor is sought among the dopings of 10¹⁷ to 10²¹ per cm³ that give the coefficient the carriers' own sign, and leave the Fermi level within 0.5 eV of the gap.", "Doping only moves the Fermi level in the static crystal's bands, which is crude at 10²¹ per cm³. Phonon drag and polarons are left out, and whether the crystal can be so doped or so heated isn't calculated."], "caution": "Some of these results are doubtful; see the notes after them.", "values": {"net_doping_per_cm3": [1e+18, 1e+19, 1e+20, 1e+21], "seebeck_coefficient_microvolt_per_K": {"300 K": [522, 324, 130, 22], "600 K": [361, 380, 189, 43], "900 K": [168, 265, 224, 63]}, "seebeck_coefficient_with_scattering_by_density_of_states_microvolt_per_K": {"300 K": [515, 317, 121, 2], "600 K": [427, 368, 174, 11], "900 K": [282, 313, 203, 23]}, "seebeck_coefficient_by_axis_microvolt_per_K": {"a": {"300 K": [522, 324, 129, 21], "600 K": [436, 381, 188, 41], "900 K": [261, 314, 224, 60]}, "b": {"300 K": [522, 324, 130, 22], "600 K": [338, 380, 190, 42], "900 K": [133, 246, 224, 63]}, "c": {"300 K": [525, 332, 142, 188], "600 K": [-661, -390, 308, 235], "900 K": [-478, -490, 148, 239]}}, "conductivity_over_relaxation_time_1e18_per_ohm_m_s": {"300 K": [0.1, 1.0, 10, 74], "600 K": [0.18, 0.99, 9.5, 72], "900 K": [1.2, 1.6, 9.0, 69]}, "conductivity_over_relaxation_time_by_axis_1e18_per_ohm_m_s": {"a": {"300 K": [0.2, 2.0, 19, 140], "600 K": [0.33, 1.9, 18, 130], "900 K": [2.0, 2.9, 17, 130]}, "b": {"300 K": [0.11, 1.1, 11, 83], "600 K": [0.21, 1.1, 10, 80], "900 K": [1.4, 1.8, 10, 76]}, "c": {"300 K": [0.00012, 0.0012, 0.012, 0.6], "600 K": [0.019, 0.0044, 0.016, 1.4], "900 K": [0.22, 0.14, 0.058, 2.1]}}, "undoped_seebeck_coefficient_microvolt_per_K": {"300 K": 342, "600 K": 197, "900 K": 151}, "undoped_seebeck_coefficient_with_scattering_by_density_of_states_microvolt_per_K": {"300 K": 419, "600 K": 334, "900 K": 275}, "undoped_seebeck_coefficient_by_axis_microvolt_per_K": {"a": {"300 K": 597, "600 K": 336, "900 K": 250}, "b": {"300 K": 282, "600 K": 157, "900 K": 115}, "c": {"300 K": -1050, "600 K": -629, "900 K": -475}}, "undoped_conductivity_over_relaxation_time_1e18_per_ohm_m_s": {"300 K": 0.00042, "600 K": 0.14, "900 K": 1.2}, "undoped_conductivity_over_relaxation_time_by_axis_1e18_per_ohm_m_s": {"a": {"300 K": 0.00068, "600 K": 0.23, "900 K": 2.0}, "b": {"300 K": 0.00048, "600 K": 0.16, "900 K": 1.4}, "c": {"300 K": 0.0001, "600 K": 0.031, "900 K": 0.23}}, "undoped_carriers_of_each_sign_per_cm3": {"300 K": 2700000000000000.0, "600 K": 9.8e+17, "900 K": 9.2e+18}, "fermi_level_below_the_valence_band_top_eV": {"300 K": [-0.1, -0.04, 0.04, 0.34], "600 K": [-0.22, -0.13, 0.01, 0.33], "900 K": [-0.23, -0.19, -0.03, 0.32]}, "conductivity_mass_in_electron_masses": {"300 K": [0.27, 0.27, 0.28, 0.38], "600 K": [0.29, 0.29, 0.3, 0.39], "900 K": [0.31, 0.31, 0.32, 0.41]}, "seebeck_mass_in_electron_masses": {"300 K": [1.2, 1.2, 1.1, 0.72], "600 K": [1.0, 1.0, 0.94, 0.71], "900 K": [0.9, 0.9, 0.87, 0.72]}, "highest_power_factor_over_relaxation_time_1e10_W_per_m_K2_s": {"300 K": 18, "600 K": 35, "900 K": 50}, "doping_at_that_power_factor_per_cm3": {"300 K": 6e+19, "600 K": 1e+20, "900 K": 2e+20}, "seebeck_coefficient_at_that_power_factor_microvolt_per_K": {"300 K": 170, "600 K": 170, "900 K": 167}, "gap_of_these_bands_eV": 0.51}, "structure": {"origin_choice": 2, "cell": {"a": 6.456, "b": 9.061, "c": 22.313}, "sites": [["Ba", "8a", 0.125, 0.125, 0.125], ["Au", "16g", 0.125, 0.125, 0.2892], ["P", "32h", 0.0638, 0.0116, 0.546]], "relaxed_in": "r²SCAN", "starting_structure": "a measured one from the Crystallography Open Database"}, "ground_state": {"method": "r²SCAN", "program": "dft", "energy_above_hull_meV_per_atom": 0, "magnetic_order": "none"}, "notes_on_the_results": {"notes": ["The undoped crystal's own electrons and holes change the coefficient by 10 μV/K or more up to 10¹⁸ per cm³ at 600 K and up to 10¹⁹ at 900 K, and the second set's often at heavier doping and lower temperature too. Those values hang on the gap, and on giving electrons and holes the same relaxation time. r²SCAN usually makes a gap too narrow. HSE06 gives these bands a gap of 0.74 eV.", "The bands have a gap of 0.51 eV, against a gap of 0.46 eV without spin–orbit coupling.", "Within 0.3 eV of their top, the valence bands have maxima at the zone-boundary point k = (0.5, 0.5, 0.5) (2 valleys). Here k is in the reciprocal axes of the conventional cell. Valleys with a barrier of under 15 meV between them count as one. Where two bands cross, the interpolation can make the crossing look like a valley.", "The sums count the calculated bands' states within 1.2 eV of the band edges, with BoltzTraP2's limit on the Fermi function's argument (fd._FD_XMAX) set to 60. For the second set, our script finds the mean squared velocity at each energy in bins of 0.005 meV, on up to eight randomly shifted k-meshes.", "BoltzTraP2 interpolated the bands from 939 k-points that symmetry leaves distinct, and misses further points near the edges by about 1 meV. The crystal's lattice planes lie up to 11.2 Å apart, so each k-point near a band edge was put on a line of 12 across the zone, at right angles to those planes. As a check, the sums were repeated with lines of half as many, and with a Fourier series that is smoother from one line to the next, each time with other random shifts. That changes the given tables of Seebeck coefficients and conductivities by 2% or less, with a coefficient's size taken as at least 86 μV/K and at most 500.", "The values without an axis are for grains of all orientations side by side. It can conduct under 5% as well along c as it does at best, so the coefficient there is of little use, and a few carriers of the other sign can set it.", "The remaining notes are on the crystal's structure and ground state.", "In r²SCAN, a gap as narrow as this crystal's is often half the real one, or less."]}, "run_times": {"this_property": ["r²SCAN+SOC single point with band energies, 6 runs (14 atoms, 64 k-points): from 22 s (bands at 30 k-points) to 92 s (bands at 256 k-points) on 16 vCPUs, summing to 6.5 min.", "BoltzTraP2, band interpolation and Boltzmann transport, 3 runs (14 atoms, 8 bands): from 14 s to 27 s (both of those: 939 irreducible k-points) on 4 vCPUs (Intel Xeon), summing to 62 s.", "BoltzTraP2, band interpolation and search for valleys (14 atoms, 8 bands, 608 irreducible k-points): 12 s on 4 vCPUs (AMD EPYC).", "Together these used 1.8 vCPU-hours."]}}